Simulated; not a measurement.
{"series": "Ions by the loss of H from GaH₃₋ₙ(OH)ₙ, in the gas", "what_changes": "the number of H ligands that OH replaces, n", "about": "These values are gathered from the members' own records, and the series may have further members that aren't given here. A pair of members is compared in the methods that have both. The methods disagree on it if two put it in opposite orders, each by more than any stated margin, and it's otherwise too close to tell if one is within that margin. Signs are counted likewise. A percentage is null where the mean size is within the margin. Agreement between methods doesn't show that they're right.", "quantities": [{"quantity": "the threshold at 0 K of dissociative attachment, with the electron on what is lost, in eV", "methods_and_checks": ["A threshold is the least energy that an electron has to bring for the parts at rest, with no barrier or resonance calculated, and a negative one means that the step gives out energy. Single points in PySCF, in a triple-zeta basis with diffuse functions (quadruple zeta for CCSD(T)), on ωB97X-D3(BJ) structures, with a shared spin–orbit shift and, unless the value is vertical, zero-point energy. A member may never have been made. Each ion has the lowest form that any start reached. Other isomers weren't searched for, and may lie lower. Thresholds of attachment aren't checked against measurements."], "members": [{"member": "e⁻ + GaH3 → GaH2 + H⁻", "ωB97M-V": 2.64, "PBE0-D3(BJ)": 2.69, "r²SCAN-D4": 2.63, "B2GP-PLYP-D3(BJ)": 2.85, "CCSD(T)": 2.72}, {"member": "e⁻ + GaH2(OH) → GaH(OH) + H⁻", "ωB97M-V": 2.57, "PBE0-D3(BJ)": 2.62, "r²SCAN-D4": 2.54, "B2GP-PLYP-D3(BJ)": 2.77, "CCSD(T)": 2.67}, {"member": "e⁻ + GaH(OH)2 → Ga(OH)2 + H⁻", "ωB97M-V": 2.61, "PBE0-D3(BJ)": 2.64, "r²SCAN-D4": 2.56, "B2GP-PLYP-D3(BJ)": 2.81, "CCSD(T)": 2.71}], "agreement": {"margin": 0.05, "all methods": {"on_each_member's_sign": {"agree": 3, "disagree": 0}, "on_each_pair's_order": {"agree": 0, "disagree": 0, "too_close_to_tell": 3}}, "PBE0-D3(BJ) against ωB97M-V": {"on_each_member's_sign": {"agree": 3, "disagree": 0}, "on_each_pair's_order": {"agree": 1, "disagree": 0, "too_close_to_tell": 2}, "mean_difference": 0.0433, "mean_absolute_difference_as_percent_of_the_mean_size": 1.7, "mean_absolute_difference_in_changes_between_members_as_percent_of_their_mean_size": null}, "r²SCAN-D4 against ωB97M-V": {"on_each_member's_sign": {"agree": 3, "disagree": 0}, "on_each_pair's_order": {"agree": 1, "disagree": 0, "too_close_to_tell": 2}, "mean_difference": -0.03, "mean_absolute_difference_as_percent_of_the_mean_size": 1.2, "mean_absolute_difference_in_changes_between_members_as_percent_of_their_mean_size": null}, "B2GP-PLYP-D3(BJ) against ωB97M-V": {"on_each_member's_sign": {"agree": 3, "disagree": 0}, "on_each_pair's_order": {"agree": 1, "disagree": 0, "too_close_to_tell": 2}, "mean_difference": 0.203, "mean_absolute_difference_as_percent_of_the_mean_size": 7.8, "mean_absolute_difference_in_changes_between_members_as_percent_of_their_mean_size": null}, "CCSD(T) against ωB97M-V": {"on_each_member's_sign": {"agree": 3, "disagree": 0}, "on_each_pair's_order": {"agree": 0, "disagree": 0, "too_close_to_tell": 3}, "mean_difference": 0.0933, "mean_absolute_difference_as_percent_of_the_mean_size": 3.6, "mean_absolute_difference_in_changes_between_members_as_percent_of_their_mean_size": null}}}, {"quantity": "the threshold at 0 K of dissociative ionisation, in eV", "methods_and_checks": ["A threshold is the least energy that an electron has to bring for the parts at rest, with no barrier or resonance calculated, and a negative one means that the step gives out energy. Single points in PySCF, in a triple-zeta basis with diffuse functions (quadruple zeta for CCSD(T)), on ωB97X-D3(BJ) structures, with a shared spin–orbit shift and, unless the value is vertical, zero-point energy. A member may never have been made. Each ion has the lowest form that any start reached. Other isomers weren't searched for, and may lie lower. The check that follows covers only the members that are marked as within it. On 16 measured thresholds of dissociative ionisation (of halomethanes, three hydrides and three carbonyls), ωB97M-V is off by a mean of 0.25 eV (2.1%), which passes the limit of 3% that was set beforehand, as do its trends."], "members": [{"member": "e⁻ + GaH3 → GaH2⁺ + H + 2 e⁻", "ωB97M-V": 10.36, "PBE0-D3(BJ)": 10.32, "r²SCAN-D4": 10.47, "B2GP-PLYP-D3(BJ)": 10.31, "CCSD(T)": 10.44}, {"member": "e⁻ + GaH2(OH) → GaH(OH)⁺ + H + 2 e⁻", "ωB97M-V": 10.58, "PBE0-D3(BJ)": 10.51, "r²SCAN-D4": 10.64, "B2GP-PLYP-D3(BJ)": 10.51, "CCSD(T)": 10.66}, {"member": "e⁻ + GaH(OH)2 → Ga(OH)2⁺ + H + 2 e⁻", "ωB97M-V": 11.14, "PBE0-D3(BJ)": 11.03, "r²SCAN-D4": 11.15, "B2GP-PLYP-D3(BJ)": 11.06, "CCSD(T)": 11.2}], "agreement": {"margin": 0.05, "all methods": {"on_each_member's_sign": {"agree": 3, "disagree": 0}, "on_each_pair's_order": {"agree": 3, "disagree": 0}}, "PBE0-D3(BJ) against ωB97M-V": {"on_each_member's_sign": {"agree": 3, "disagree": 0}, "on_each_pair's_order": {"agree": 3, "disagree": 0}, "mean_difference": -0.0733, "mean_absolute_difference_as_percent_of_the_mean_size": 0.7, "mean_absolute_difference_in_changes_between_members_as_percent_of_their_mean_size": 9.0}, "r²SCAN-D4 against ωB97M-V": {"on_each_member's_sign": {"agree": 3, "disagree": 0}, "on_each_pair's_order": {"agree": 3, "disagree": 0}, "mean_difference": 0.06, "mean_absolute_difference_as_percent_of_the_mean_size": 0.6, "mean_absolute_difference_in_changes_between_members_as_percent_of_their_mean_size": 12.8}, "B2GP-PLYP-D3(BJ) against ωB97M-V": {"on_each_member's_sign": {"agree": 3, "disagree": 0}, "on_each_pair's_order": {"agree": 3, "disagree": 0}, "mean_difference": -0.0667, "mean_absolute_difference_as_percent_of_the_mean_size": 0.6, "mean_absolute_difference_in_changes_between_members_as_percent_of_their_mean_size": 3.8}, "CCSD(T) against ωB97M-V": {"on_each_member's_sign": {"agree": 3, "disagree": 0}, "on_each_pair's_order": {"agree": 3, "disagree": 0}, "mean_difference": 0.0733, "mean_absolute_difference_as_percent_of_the_mean_size": 0.7, "mean_absolute_difference_in_changes_between_members_as_percent_of_their_mean_size": 2.6}}}, {"quantity": "the threshold at 0 K of dissociative attachment, with the electron on what remains, in eV", "methods_and_checks": ["A threshold is the least energy that an electron has to bring for the parts at rest, with no barrier or resonance calculated, and a negative one means that the step gives out energy. Single points in PySCF, in a triple-zeta basis with diffuse functions (quadruple zeta for CCSD(T)), on ωB97X-D3(BJ) structures, with a shared spin–orbit shift and, unless the value is vertical, zero-point energy. A member may never have been made. Each ion has the lowest form that any start reached. Other isomers weren't searched for, and may lie lower. Thresholds of attachment aren't checked against measurements."], "members": [{"member": "e⁻ + GaH3 → GaH2⁻ + H", "ωB97M-V": 2.22, "PBE0-D3(BJ)": 2.16, "r²SCAN-D4": 2.21, "B2GP-PLYP-D3(BJ)": 2.28, "CCSD(T)": 2.25}, {"member": "e⁻ + GaH2(OH) → GaH(OH)⁻ + H", "ωB97M-V": 1.9, "PBE0-D3(BJ)": 1.87, "r²SCAN-D4": 1.92, "B2GP-PLYP-D3(BJ)": 1.95, "CCSD(T)": 1.95}, {"member": "e⁻ + GaH(OH)2 → Ga(OH)2⁻ + H", "ωB97M-V": 1.28, "PBE0-D3(BJ)": 1.28, "r²SCAN-D4": 1.3, "B2GP-PLYP-D3(BJ)": 1.3, "CCSD(T)": 1.34}], "agreement": {"margin": 0.05, "all methods": {"on_each_member's_sign": {"agree": 3, "disagree": 0}, "on_each_pair's_order": {"agree": 3, "disagree": 0}}, "PBE0-D3(BJ) against ωB97M-V": {"on_each_member's_sign": {"agree": 3, "disagree": 0}, "on_each_pair's_order": {"agree": 3, "disagree": 0}, "mean_difference": -0.03, "mean_absolute_difference_as_percent_of_the_mean_size": 1.7, "mean_absolute_difference_in_changes_between_members_as_percent_of_their_mean_size": 6.4}, "r²SCAN-D4 against ωB97M-V": {"on_each_member's_sign": {"agree": 3, "disagree": 0}, "on_each_pair's_order": {"agree": 3, "disagree": 0}, "mean_difference": 0.01, "mean_absolute_difference_as_percent_of_the_mean_size": 0.9, "mean_absolute_difference_in_changes_between_members_as_percent_of_their_mean_size": 3.2}, "B2GP-PLYP-D3(BJ) against ωB97M-V": {"on_each_member's_sign": {"agree": 3, "disagree": 0}, "on_each_pair's_order": {"agree": 3, "disagree": 0}, "mean_difference": 0.0433, "mean_absolute_difference_as_percent_of_the_mean_size": 2.4, "mean_absolute_difference_in_changes_between_members_as_percent_of_their_mean_size": 4.3}, "CCSD(T) against ωB97M-V": {"on_each_member's_sign": {"agree": 3, "disagree": 0}, "on_each_pair's_order": {"agree": 3, "disagree": 0}, "mean_difference": 0.0467, "mean_absolute_difference_as_percent_of_the_mean_size": 2.6, "mean_absolute_difference_in_changes_between_members_as_percent_of_their_mean_size": 3.2}}}]}